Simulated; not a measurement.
{"formula": "PuP2O6F2", "space_group": "C2/m", "property": "relaxed structure and formation energy", "method": {"name": "r²SCAN+rVV10", "program": "dft", "known_error": "On compounds of Pa to Cm in our tests, with or without rVV10, it missed over 50 measured formation enthalpies by 0.07 to 0.08 eV per atom and 147 volumes by 2.2% on average."}, "notes": ["A learned potential took the relaxation's first steps, and DFT finished it. No distortion of lower symmetry was looked for, except any that an order of spins or orbitals brings, so the crystal may be unstable against one.", "The values with spin–orbit coupling rest on a further run, with no atom moved and the spins started along c. All the others leave it out. With Pa to Cm we haven't tested the coupling's effect on the formation energy against measurement, and it can differ much between functionals and between programs.", "The hull is built from a list of measured and predicted phases of these elements, in the same method. Most of those were relaxed by a learned potential and then loosely by DFT, which in a few left the potential's cell as it was.", "In our tests the cohesive energies of Th to Cm missed by up to 1 eV per atom.", "The density takes Pu's mass number as 244.", "A label such as O1 counts that element's sites, in the structure's order.", "Our list of phases has no other structure of this formula, so none was compared.", "A partly filled 5f shell has several states in r²SCAN, and a calculation can end in one that is up to 0.1 eV per atom above the lowest, with another gap and another ranking of the magnetic orders. An order of the 5f electrons can distort a crystal far more here than it really does: in our tests it strained a cubic one by 3.5%.", "The moments on plutonium are the spins alone, without the orbital moment, which opposes the spin and is usually as large or larger. The real moments on plutonium, and their order, may be quite different, or they may vanish.", "Plutonium has no stable isotope, so this crystal is radioactive.", "r²SCAN+rVV10 can choose the wrong magnetic order, or give one to a crystal that really has none."], "caution": "Some of these results are doubtful; see the notes after them.", "structure": {"cell": {"a": 9.75, "b": 5.784, "c": 5.453, "beta": 91.52}, "sites": [["Pu", "2a", 0, 0, 0], ["P", "4i", 0.3422, 0, 0.708], ["O", "4i", 0.2031, 0, 0.8246], ["O", "8j", 0.0764, 0.2815, 0.2431], ["F", "4i", 0.3132, 0, 0.4265]], "relaxed_in": "r²SCAN+rVV10", "before_relaxation": {"source": "a calculated one, made by putting other elements into a structure from the Materials Project or the Crystallography Open Database and relaxing it with the learned potential PET-OMat", "space_group": "P-3m1", "cell": {"a": 5.712, "c": 6.821}, "sites": [["Pu", "1a", 0, 0, 0], ["P", "2d", "1/3", "2/3", 0.2429], ["O", "6i", 0.1846, 0.8154, 0.1833], ["F", "2d", "1/3", "2/3", 0.473]]}}, "values": {"formation_energy_eV_per_atom": -2.876, "energy_above_hull_meV_per_atom": 0, "cohesive_energy_eV_per_atom": 5.57, "band_gap_eV": 1.19, "gap_is_direct": false, "least_direct_gap_eV": 1.33, "density_g_per_cm3": 4.75, "volume_Å3_per_atom": 13.97, "magnetic_order": "ferromagnetic", "kind_of_order_is_decided_in_this_method": false, "net_moment_μB_per_formula_unit": 4.0, "formation_energy_with_spin_orbit_eV_per_atom": -2.89, "band_gap_with_spin_orbit_eV": 1.1, "dimensions_of_bonding": 2, "is_polar": false, "nearest_neighbours_Å": {"P–O": 1.51, "P–F": 1.55, "Pu–O": 2.22}, "neighbours": {"Pu": "6 O at 2.22 Å [PuO₆ octahedron, angles 85 to 95°]", "P": "3 O at 1.51 Å and 1 F at 1.55 Å", "O1": "1 P at 1.51 Å and 1 Pu at 2.22 Å", "O2": "1 P at 1.51 Å and 1 Pu at 2.22 Å", "F": "1 P at 1.55 Å"}, "lowest_mixture_of_other_formulas": [{"formula": "Pu(PO4)F", "space_group": "Pnma", "share_of_atoms": 0.509, "formation_energy_eV_per_atom": -3.118, "structure_is_by_analogy": true}, {"formula": "PuP4O12", "space_group": "C2/m", "share_of_atoms": 0.309, "formation_energy_eV_per_atom": -2.556, "structure_is_by_analogy": true}, {"formula": "POF3", "space_group": "P-3m1", "share_of_atoms": 0.182, "formation_energy_eV_per_atom": -2.673, "structure_is_from": "Alexandria"}], "energy_above_that_mixture_meV_per_atom": -13}, "notes_on_the_results": {"notes": ["A run with spin–orbit coupling can settle in several states, so it was started both afresh and from the saved density of a run without the coupling. The start from the density gives the values with the coupling, since it ended 50 meV per Pu atom below the fresh start, which had a gap of 1.28 eV. These starts can't rule out a still lower state. Each run that read the density was on the DFT code, and its time includes a repeat of the run that saved it.", "The crystal's relaxation began in space group P-3m1 with 11 atoms in the primitive cell, and didn't keep that symmetry.", "Through its 6 O, Pu shares corners with 6 P. Through its 3 O and 1 F, P shares corners with 3 Pu.", "The strongest bonds, judged by their lengths, form layers, and the shortest contact between those is O–F at 2.98 Å.", "The formation energy is relative to distorted δ-Pu (not its usual form, antiferromagnetic in r²SCAN+rVV10, unlike the real metal), black P (measured enthalpies usually start from red P or else from white P, which lies higher), O₂ molecules and F₂ molecules.", "The magnetic order is undecided, since an order that lay near or below parallel spins in rougher runs has no final run on this structure.", "The band gap is indirect, from the zone-boundary point k = (0, 0, 0.5) to the zone-boundary point k = (1, 0, −0.5). Both edges of the gap belong to the majority spin. The least direct gap within one spin lies at the zone-boundary point k = (0, 0, 0.5). r²SCAN puts the filled 5f levels of plutonium too high and the empty ones too low, so the real gap may be much wider than r²SCAN's, as it was by 1.5 to 2 eV in our tests of three dioxides. Here k is in the reciprocal axes of the conventional cell."]}, "run_times": {"relaxation_and_ground_state": ["r²SCAN+rVV10 single point, 8 runs (spin-polarised): from 12 s (11 atoms, 72 k-points, light settings) to 49 s (11 atoms, 6×6×6 k-mesh, light settings) on 4 vCPUs (AMD EPYC), summing to 3.3 min.", "r²SCAN+rVV10 single point, 11 runs (spin-polarised): from 12 s (22 atoms, 36 k-points, light settings) to 46 s (44 atoms, 32 k-points, light settings) on 16 vCPUs, summing to 5.2 min.", "r²SCAN+rVV10 relaxation, 14 runs (spin-polarised): from 30 s (11 atoms, 80 k-points, 2 steps) to 12 min (44 atoms, 16 k-points, 22 steps) on 16 vCPUs, summing to 44 min.", "r²SCAN+rVV10 single point with band energies, 2 runs (11 atoms, 240 k-points, spin-polarised): 30 s (bands at 10 k-points) and 38 s (bands at 121 k-points) on 16 vCPUs (AMD EPYC).", "r²SCAN+rVV10 single point with band energies (11 atoms, 48 k-points, bands at 17 k-points, spin-polarised): 27 s on 4 vCPUs (AMD EPYC).", "r²SCAN+rVV10+SOC single point with band energies (11 atoms, 48 k-points, bands at 17 k-points): 2.7 min on 16 vCPUs (AMD EPYC).", "r²SCAN+rVV10+SOC single point with band energies (11 atoms, 48 k-points, bands at 17 k-points): 5.5 min on 4 vCPUs (Intel Xeon).", "Together these used 15 vCPU-hours."]}}